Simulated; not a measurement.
{"formula": "Ag3MgF6", "space_group": "P2_1/c", "property": "magnetic ordering temperature, exchange couplings and magnons", "method": {"name": "r²SCAN fit to collinear orders' energies, with a classical Monte Carlo", "program": "The DFT code and UppASD 6.0.2", "known_error": "Our tests had too few crystals with such spins to give its error."}, "notes": ["These values belong to the calculated collinear order, which may well not be the real one, and another order would have others.", "The couplings are from the energies of collinear orders, with the relaxed crystal held. 17 runs were made, in cells of up to 40 atoms. The k-meshes have 36 to 72 points.", "The model leaves out anisotropy, which can hold a collinear order against a small gain.", "The Curie–Weiss temperature is much rougher than an ordering temperature, and can have the wrong sign where couplings compete.", "A coupling's neighbours are the number of such pairs that an atom of its first site has, on average.", "With the same couplings, quantum spins S would have mean-field and Curie–Weiss temperatures (S + 1)/S times as large as these classical ones.", "An element's sites are numbered as they come in the structure.", "The remaining notes are on the crystal's structure and ground state.", "r²SCAN can choose the wrong magnetic order, or give one to a crystal that really has none."], "caution": "The crystal's structure or ground state is in some doubt; see the notes after the results.", "values": {"curie_temperature_K": null, "mean_field_temperature_K": null, "curie_weiss_temperature_K": 5.2, "model_keeps_the_order": false, "magnon_bandwidth_meV": null, "mean_spins_with_what_they_induce_μB": {"Ag1": 1.0}, "chief_couplings": [{"pair": "Ag1–Ag1", "distance_Å": 5.43, "neighbours": 2, "J_meV": 0.3}, {"pair": "Ag1–Ag1", "distance_Å": 5.62, "neighbours": 2, "J_meV": -0.46}, {"pair": "Ag1–Ag1", "distance_Å": 5.75, "neighbours": 4, "J_meV": 0.13}, {"pair": "Ag1–Ag1", "distance_Å": 5.98, "neighbours": 4, "J_meV": 0.26}, {"pair": "Ag1–Ag1", "distance_Å": 7.82, "neighbours": 2, "J_meV": 0.05}]}, "structure": {"cell": {"a": 5.428, "b": 5.624, "c": 10.036, "beta": 119.5}, "sites": [["Ag", "2a", 0, 0, 0], ["Ag", "4e", 0.2674, 0.0531, 0.7569], ["Mg", "2d", 0.5, 0, 0.5], ["F", "4e", 0.1897, 0.0346, 0.2897], ["F", "4e", 0.2644, 0.697, 0.0611], ["F", "4e", 0.3717, 0.2076, 0.0625]], "relaxed_in": "r²SCAN", "starting_structure": "a calculated one from the Alexandria database"}, "ground_state": {"method": "r²SCAN", "program": "dft", "energy_above_hull_meV_per_atom": 28, "magnetic_order": "ferromagnetic", "kind_of_order_is_decided_in_this_method": false}, "notes_on_the_results": {"notes": ["They are fitted to E = −Σ J e·e over pairs of unit vectors, so a positive J favours parallel spins. There are 6 couplings, out to 8.7 Å, which take in those of longer bonds. Of the couplings, 1 is too small to tell from none, and taken as none. The fit has no separate term for one bond within that reach. The fit misses the energies by 0.00 meV per spin, where those energies span 1.8 meV per spin. Divalent silver is like divalent copper, for which KCuF₃ came out over four times too warm, and it has hardly been tested here.", "All of one atom's couplings add up to: Ag1 +1.34 meV.", "Cooled in UppASD, the model ends in a spiral with a period of about 17 Å, 0.22 meV per spin below this order. That gain is 24.7% of the cooled state's energy. In that state the Ag1–Ag1 pairs at 5.62 Å that are parallel in this order have a mean cosine of −0.50, and the Ag1–Ag1 pairs at 5.98 Å that are parallel in this order have a mean cosine of +0.50.", "In a classical Monte Carlo (UppASD) the cooled state orders at 4.0 K, against 6.9 K in mean field. Since that state isn't the collinear order that was calculated, neither of its temperatures is given as a value.", "The remaining notes are on the crystal's structure and ground state.", "The magnetic order is undecided, since the lowest states are too close to rank with confidence.", "The gap depends on the order: in r²SCAN and on the same k-points, another state, with opposed spins and no net moment, has a gap that is 0.07 eV wider.", "Without a U, the gap in r²SCAN of a compound with moments on an open d shell can be several times too narrow."]}, "run_times": {"this_property": ["r²SCAN single point, 17 runs (spin-polarised): from 15 s (20 atoms, 72 k-points) to 55 s (40 atoms, 40 k-points) on 16 vCPUs (AMD EPYC), summing to 8.5 min.", "UppASD, classical Heisenberg Monte Carlo temperature scan with the model's ground state (2 spins and 14 couplings per cell, supercells of some thousands of spins): 31 s on 16 vCPUs (AMD EPYC).", "Together these used 2.4 vCPU-hours."]}}